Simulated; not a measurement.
{"formula": "TiNb14Sn", "space_group": "P4/mmm", "property": "plasma frequency and Fermi velocity", "method": {"name": "r²SCAN", "program": "The DFT code and BoltzTraP2 26.3.1", "known_error": "In our tests on 28 metals, its plasma frequencies missed the measured ones by 13% in the median and were mostly too high, most of all in the magnets Fe and FeSn, at 1.7 and 2.6 times the measured."}, "notes": ["BoltzTraP2 interpolated the bands from 189 irreducible k-points. The sums over the Fermi surface are at 300 K, without spin–orbit coupling. The plasma frequency is Drude's, unscreened. All electrons are taken to have one mean free path λ, which isn't calculated. Correlations that make electrons heavier are left out."], "structure": {"cell": {"a": 6.633, "c": 6.618}, "sites": [["Ti", "1a", 0, 0, 0], ["Nb", "1b", 0, 0, 0.5], ["Nb", "1d", 0.5, 0.5, 0.5], ["Nb", "2e", 0, 0.5, 0.5], ["Nb", "2f", 0, 0.5, 0], ["Nb", "8r", 0.2446, 0.2446, 0.2584], ["Sn", "1c", 0.5, 0.5, 0]], "relaxed_in": "r²SCAN", "starting_structure": "a calculated one from the Alexandria database"}, "values": {"plasma_frequency_eV": 4.96, "rms_fermi_velocity_1e5_m_per_s": 3.83, "resistivity_times_mean_free_path_1e-16_ohm_m2": 8.19, "lowest_plasma_frequency_eV": 4.94, "highest_plasma_frequency_eV": 5.01, "resistivity_times_mean_free_path_along_best_axis_1e-16_ohm_m2": 8.04, "resistivity_times_mean_free_path_along_worst_axis_1e-16_ohm_m2": 8.27}, "ground_state": {"method": "r²SCAN", "program": "dft", "energy_above_hull_meV_per_atom": 43, "magnetic_order": "none"}, "notes_on_the_results": {"notes": ["The plasma frequency is 4.94 eV in the ab plane and 5.01 along c, with a root mean square of 4.96. On their own k-mesh, these sums have 1.17 states per eV and atom at the Fermi level.", "The resistivity times λ is 8.27 × 10⁻¹⁶ Ω m² in the ab plane and 8.04 along c, with a harmonic mean of 8.19."]}, "run_times": {"this_property": ["r²SCAN single point with band energies, 5 runs (16 atoms, 150 k-points): from 9 s (bands at 36 k-points) to 48 s (bands at 320 k-points) on 16 vCPUs, summing to 2.4 min.", "BoltzTraP2, band interpolation and Boltzmann transport, 3 runs (16 atoms): from 4 s (14 bands, 36 irreducible k-points) to 6 s (15 bands, 189 irreducible k-points) on 4 vCPUs (AMD EPYC), summing to 14 s.", "Together these used 39 vCPU-minutes."]}}